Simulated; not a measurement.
{"molecule": "W(CO)4(NCMe)", "what": "The cross section and rate for the ionisation of (acetonitrile)tetracarbonyltungsten by electrons, with its polarisability, in the gas", "formula": "C6H3NO4W", "ligands": {"CO": "carbonyl", "NCMe": "acetonitrile"}, "about": "Each species is calculated as one molecule in vacuum, in its lowest form found. Molecules are chosen to fill series, and some have never been made.", "note": "W(CO)4(NCMe) has 1 further W–C contact at a bonding distance (2.12 Å).", "series": ["The ions of M(CO)4(NCMe), in the gas", "The ions of W(CO)4L (L neutral), in the gas"], "method": {"structure": "The lowest form found of the neutral, a singlet, from starts that the learned potential OrbMol-v2 proposed. It was relaxed in ωB97X-D3(BJ), in PySCF.", "cross_section": "The binary-encounter-Bethe (BEB) model of Kim and Rudd (Phys. Rev. A 50, 3954), a formula with no fitted constant, on the binding and kinetic energies of Hartree–Fock orbitals from PySCF 2.15.1. Those are in def2-TZVP. The level with the largest share (100%) of the orbital that ωB97X-D3(BJ)'s ion lacks is moved to ωB97M-V's vertical ionisation energy, as is any that lies above that, and the others keep Hartree–Fock's energies, which are often too deep. The rates depend strongly on those levels, so they're rougher than the peak. It's the total over all the ions that a collision gives, but leaves out excitation followed by autoionisation. Orbitals of like energies are listed together. Atoms beyond Ne have that basis uncontracted, and SBKJC core potentials, after Huo and Kim (Chem. Phys. Lett. 319, 576). Ionisation from those cores is left out.", "on_G₀W₀'s_levels": "The same sum, on ωB97X-D3(BJ)'s orbitals in that basis, with their binding energies from PySCF's G₀W₀ (density-fitted, by analytic continuation), and with no level moved. Each estimates a band of the photoelectron spectrum, without spin–orbit coupling, though beyond about 20 eV a real band often breaks up into satellites. Levels that DFT puts deeper than 40 eV only keep DFT's energies, and are marked so. A level's make-up is Löwdin's, in the free atoms' orbitals.", "dipole_and_polarisability": "ωB97M-V without its VV10 term, in PySCF, with all electrons in x2c-TZVPPall and diffuse functions. The polarisability is the electronic part alone, from the dipole in small static fields."}, "checks_against_measurements": ["On 1 measured peak cross section of a transition metal's compound, BEB on Hartree–Fock's levels is off by 0.30 Å² (2.0%), but that is too few to judge. BEB on G₀W₀'s levels is off by 9.7%.", "The rates, and the cross sections away from the peak, aren't checked.", "On 23 measured first photoelectron bands of transition metals' compounds (mostly closed shells), G₀W₀ is off by a mean of 0.25 eV (2.6%) and at most 0.7 eV, which passes the limit of 5% that was set beforehand. Their deeper levels aren't checked.", "On 16 measured polarisabilities (of hydrides, halides, three metallocenes and OsO4), ωB97M-V is off by a mean of 0.31 Å³ (3.6%), which passes the limit of 6% that was set beforehand, as do its trends. It had no case like this one, so this counts as unchecked."], "vertical_ionisation_energy_eV": {"ωB97M-V": 7.74, "PBE0-D3(BJ)": 7.94, "r²SCAN-D4": 7.98, "B2GP-PLYP-D3(BJ)": 7.98}, "Hartree–Fock_orbitals_[binding_eV,kinetic_eV,electrons]": [[8.2, 38.7, 2, "moved to the ionisation energy"], [8.8, 40.5, 2], [9.3, 41.5, 2], [13.3, 35.1, 2], [14.2, 41.9, 2], [16.2, 50.0, 4], [16.8, 40.2, 4], [17.0, 49.7, 4], [17.3, 50.1, 6], [17.6, 41.7, 2], [18.0, 49.6, 8], [19.4, 50.6, 2], [19.7, 43.2, 2], [21.7, 68.1, 4], [22.2, 69.2, 2], [22.9, 58.1, 2], [28.0, 37.8, 2], [34.0, 56.1, 2], [40.7, 77.1, 6], [41.6, 78.0, 2], [53.5, 48.9, 6], [93.4, 36.4, 2], [309.0, 436.1, 12], [424.6, 602.2, 2], [562.0, 794.4, 8]], "BEB_cross_section_Å²": {"8 eV": 0.0528, "10 eV": 0.759, "12 eV": 1.75, "15 eV": 3.14, "20 eV": 6.26, "30 eV": 12.7, "50 eV": 18.7, "70 eV": 20.6, "100 eV": 20.7, "200 eV": 17.3, "500 eV": 10.6, "1000 eV": 6.57}, "its_peak": {"eV": 86, "Å²": 20.9}, "BEB_rate_coefficient_for_Maxwellian_electrons_m³_per_s": {"kT = 2 eV": {"value": 8.8e-16, "with_the_methods'_highest_and_lowest_ionisation_energies": [8e-16, 8.8e-16]}, "kT = 3 eV": {"value": 5.1e-15, "with_the_methods'_highest_and_lowest_ionisation_energies": [4.8e-15, 5.1e-15]}, "kT = 5 eV": {"value": 2.7e-14, "with_the_methods'_highest_and_lowest_ionisation_energies": [2.6e-14, 2.7e-14]}, "kT = 10 eV": {"value": 1.3e-13, "with_the_methods'_highest_and_lowest_ionisation_energies": [1.3e-13, 1.3e-13]}}, "on_G₀W₀'s_levels": {"G₀W₀_levels_[binding_eV,kinetic_eV,electrons,make-up]": [[7.7, 42.6, 2, "49% W 5d, 24% O 2p"], [8.2, 43.5, 2, "63% W 5d, 23% O 2p"], [8.7, 44.5, 2, "43% W 5d, 21% N 2p"], [12.5, 37.4, 2, "45% N 2p, 38% C 2p"], [12.7, 44.3, 2, "41% N 2p, 31% C 2p"], [13.8, 51.9, 2, "26% N 2p, 22% C 2p"], [14.2, 50.4, 2, "29% C 2p, 23% O 2p"], [14.9, 48.9, 4, "36% O 2p, 31% C 2p"], [15.2, 52.8, 8, "59% O 2p, 30% C 2p"], [15.6, 42.6, 2, "41% C 2p, 27% O 2p"], [15.7, 31.8, 2, "53% C 2p"], [15.9, 49.3, 4, "53% O 2p, 36% C 2p"], [16.2, 51.2, 4, "60% O 2p, 32% C 2p"], [16.7, 53.5, 2, "42% O 2p, 23% C 2p"], [17.4, 42.4, 2, "41% C 2p"], [18.4, 67.4, 4, "47% O 2p, 22% C 2s"], [19.0, 69.4, 2, "53% O 2p, 20% O 2s"], [19.3, 54.2, 2, "29% C 2s, 25% O 2p"], [24.4, 38.9, 2, "47% C 2s, 25% H 1s"], [28.4, 56.9, 2, "40% N 2s, 28% C 2s"], [34.2, 78.3, 6, "57% O 2s"], [35.2, 79.2, 2, "57% O 2s"], [48.3, 49.1, 6, "96% W 5p", "DFT's"], [83.9, 37.0, 2, "93% W 5s", "DFT's"], [282.5, 435.4, 12, "99% C 1s", "DFT's"], [393.1, 601.4, 2, "100% N 1s", "DFT's"], [525.2, 793.7, 8, "100% O 1s", "DFT's"]], "BEB_cross_section_Å²": {"8 eV": 0.0525, "10 eV": 0.967, "12 eV": 1.98, "15 eV": 3.65, "20 eV": 8.38, "30 eV": 15.9, "50 eV": 22.5, "70 eV": 24.4, "100 eV": 24.3, "200 eV": 20.1, "500 eV": 12.2, "1000 eV": 7.49}, "its_peak": {"eV": 82, "Å²": 24.6}, "BEB_rate_coefficient_for_Maxwellian_electrons_m³_per_s": {"kT = 2 eV": 1.1e-15, "kT = 3 eV": 6.3e-15, "kT = 5 eV": 3.4e-14, "kT = 10 eV": 1.7e-13}, "agreement": "Its first level, at 7.73 eV, is within 1% of ωB97M-V's vertical ionisation energy without its spin–orbit shift. Its peak is 18% above that on Hartree–Fock's levels, and its rate at kT = 3 eV is 24% above theirs."}, "in_ωB97M-V": {"dipole_moment_D": 3.15, "mean_polarisability_Å³": 21.4}, "atoms_in_ωB97X-D3(BJ)_Å": "W 0.000 0.000 0.000; C 0.588 1.990 -0.365; O 0.935 3.043 -0.612; C -0.478 -0.022 -1.936; O -0.854 -0.018 -3.023; C -0.274 -2.008 -0.103; O -0.423 -3.142 -0.167; C 1.924 -0.435 -0.284; O 3.045 -0.690 -0.341; C -1.946 -1.336 2.522; C -1.220 -0.324 1.709; N -0.989 0.879 1.673; H -2.695 -1.841 1.894; H -1.240 -2.100 2.876; H -2.441 -0.860 3.380", "run_times": ["ωB97X-D3(BJ) relaxations of a neutral species, with its vibrations, and its single points in four functionals and with spin–orbit coupling, and its ions at that structure, its Hartree–Fock orbitals and its dipole in small fields, in PySCF (15 atoms): 3,086 s on 16 vCPUs (AMD EPYC).", "a repeat of a neutral's Hartree–Fock orbitals, in PySCF (15 atoms): 17 s on 16 vCPUs (Intel Xeon).", "ωB97X-D3(BJ) single points of a neutral and its cation, with the neutral's Hartree–Fock orbitals and G0W0 levels, in PySCF (15 atoms): 195 s on 16 vCPUs (Intel Xeon)."]}